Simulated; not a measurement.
{"defect": "a vacancy of N", "place": "1.4 Å into the amorphous Si₂N₂O from interface 1, Si(001) under Si₂N₂O", "stack": "Si₂N₂O on Si(001)", "series": ["the N vacancy in a stack of Si₂N₂O on Si(001), by its depth at interface 1, Si(001) under Si₂N₂O"], "model": "The clean cell has 244 atoms and is 11.5 × 11.5 Å in the plane. It repeats 18 Å of Si and 10 Å of amorphous Si₂N₂O, with no vacuum. In the plane the Si has r²SCAN's lattice constant (a = 5.444 Å). The film is one small, fully bonded network of about 2.9 g/cm³, which stands in for the glass. The channel's atoms with one, two and three bonds to O or N number 2, 6 and 1 at interface 1, and 2, 6 and 1 at interface 2. The cell is one of 48 networks that were annealed by switching bonds under a model of springs, with eight H atoms on chosen sorts of site. The learned potential PET-MAD relaxed the lowest, and r²SCAN chose among eight for a low energy, a clean gap, a small field in the channel and a usual density. The first choice broke bonds as it aged, and this is a later one. The cell was aged until 47 anneals and pushes with PET-MAD proposed nothing that r²SCAN put 0.01 eV lower. r²SCAN then relaxed its atoms and its period. A real interface has many local structures, and this is only one.", "method": "Plane-wave PAW DFT in our DFT code, with waves that fade out about a cutoff of 510 eV and end at 561, the one k-point (¼, ¼, ¼) and 0.01 eV of Gaussian smearing. The meta-GGA r²SCAN and the screened hybrid HSE06 each relaxed all the atoms, at a fixed lattice. The learned potential PET-MAD, which knows no charge, relaxed 72 starts near this site and proposed 17 forms. Rough neutral single points, and then the relaxed states' orbitals, suggested which charges could be stable with the Fermi level between about -1.6 and 2.7 eV on HSE06's scale below. No charge past ±4 was tried, nor past ±2 in a cell that differs from the clean one only by an O atom or an added H. r²SCAN relaxed the likeliest forms, and some that were built by rule, with the charge +3, +1, 0 or −1. In each charge that it held, it also relaxed any new form among the lowest two that another learned potential found from those forms and 32 or more distortions. That search had two rounds, whose starts and forms are counted together, repeats included. The second had more and other distortions, and handed up to twice as many forms to r²SCAN. HSE06 relaxed the lowest of them and further starts, with the charge +1, 0 or −1. Each charge's lowest state was then solved again, in every functional, with a free spin and a search for lower electronic states. A charge counts only if it stays at the defect. Its periodic images are removed by this study's own solution of Komsa and Pasquarello's model, with a Gaussian charge and a fitted dipole between layers of calculated permittivity, lined up at the far atoms. As a check, HSE06 relaxed each state again in a cell of twice the area, without that search. A layer's band edges are calculated apart, in the same functional on a k-mesh, and lined up by the potential at its inner atoms. They are the bulk material's, and lack a thin layer's confinement, though a monolayer's are those of the lone sheet. A crystal's have r²SCAN's shift from spin–orbit coupling, which nothing else has, and a glass's lie in the tails of its bands. No energy has vibrations or temperature.", "known_errors": "Against 10 measured levels of dangling bonds at Si and SiC under SiO₂, HSE06 was 0.58 eV off on average (28% of the gap). That failed our check, as it did no better between like cases than predicting no change. On Si its +1/0 levels were on average 0.31 eV too low (28%), and its 0/−1 levels 0.13 eV too high (12%). On SiC those of a C adatom over a second-layer C, which may not be the measured centre, were 2.01 eV too high (62%). Against 46 measured levels of main-group defects in bulk crystals, placed in the middle of such stacks' channels, HSE06 gave a value for 43, and was 0.13 eV off on average (7% of the gap). That missed our marks, but beat predicting no change between like cases. Against 24 measured levels of transition metals placed likewise, HSE06 was 0.18 eV off on average (13% of the gap). That passed our check. Against 9 measured levels in insulators, which are less surely assigned, HSE06 gave a value for 7, and was 0.54 eV off on average (8% of the insulator's calculated gap), mostly too low. That missed our marks, but beat predicting no change between like cases. Against 36 measured valence offsets at insulators, HSE06 was 0.73 eV off on average (36% of their size), mostly too low. That missed our marks, but beat predicting no change between like cases. HSE06's isotropic hyperfine couplings were a median of 22% from 9 measured ones. That missed our marks, but beat predicting no change between like cases. A 4×4 k-mesh moved r²SCAN's formation energies of seven defects by up to 0.03 eV (about 1%) in a stack on Si that is 12 Å wide, and a Si vacancy's by 0.18 eV (about 5%) in one of 11 Å. The search for forms had one round unless the method says two, and it can miss a lower one, above all in a glass. After one round, a harder search put some charge over 0.1 eV lower in r²SCAN in 18 of 70 random defects, by 0.55 eV on average (19% of those formation energies) and up to 1.3. After two, a third round did so in 8 of 50 others, by 0.47 eV on average (23% of those formation energies) and up to 1.0. A state with fewer than two unpaired electrons had our DFT code's light search for lower electronic states, and its standard one lowered none of 180 such states. In 139 defects, VASP's r²SCAN levels on the same structures differed by 0.02 eV on average (0.8% of the first layer's HSE06 gap).", "notes": ["In HSE06 these atoms have left their sites in the clean stack, by up to 2.5 Å: in charge −1, Si199. The energies and levels of such a charge include that rearrangement.", "The defect may have further levels in its own layer's wider gap, since a charge whose orbital lies in the bands of Si can't be kept on it here.", "At a level outside the gap of Si, one of the two charges would in time give its carrier to those bands. It stays at the defect here, since this thin cell's gap is wider or its own atoms hold it."], "conventions": "Edges, levels and orbitals count from each functional's own valence edge of Si, where that layer comes nearest to the defect. A formation energy has the Fermi level there, and exchanges atoms with N₂ molecules. Atoms keep their numbers in the clean stack. The near atoms' places count from the defect's centre, with z across the layers. Each is at its periodic image nearest that, so a bond may cross the cell's edge. An IAO charge is an atom's charge in our DFT code's intrinsic atomic orbitals. A distortion includes any shift of whole layers against each other, which so small a cell can exaggerate.", "the_site_in_the_clean_stack_in_HSE06": {"atoms": [{"atom": "N159", "bonds_angstrom": ["Si 1.687", "Si 1.772", "Si 1.783"], "bond_angles_degrees": [111.3, 120.8, 124.4], "iao_charge": -1.09}], "distances_between_its_neighbours_angstrom": [2.94, 3.01, 3.07]}, "band_edges_eV": {"HSE06": {"Si": {"valence": 0.0, "conduction": 1.13}, "amorphous Si₂N₂O": {"valence": -1.55, "conduction": 3.46}}, "HISS": {"Si": {"valence": 0.0, "conduction": 1.41}, "amorphous Si₂N₂O": {"valence": -1.85, "conduction": 4.03}}, "TASK": {"Si": {"valence": 0.0, "conduction": 1.0}, "amorphous Si₂N₂O": {"valence": -1.44, "conduction": 3.86}}, "r²SCAN": {"Si": {"valence": 0.0, "conduction": 0.76}, "amorphous Si₂N₂O": {"valence": -1.19, "conduction": 2.88}}, "G₀W₀ from HSE06, in the bulk crystal, on HSE06's scale, with no like correction to the defect's levels": {"known_error": "G₀W₀'s edges aren't shown to be better than the hybrids'. It has no vertex terms or vibrations, its gap of Si is 1.41 eV, or 26% over the 1.12 measured at room temperature, and a start from r²SCAN made seven crystals' gaps 6 to 15% narrower.", "Si": {"valence": -0.55, "conduction": 0.86}}}, "lowest held charges as the Fermi level rises through the gap of Si": {"HSE06": ["+1"], "HISS": ["+1"], "TASK": ["+1"], "r²SCAN": ["+1"]}, "charge_transition_levels": [{"charges": "+1/0", "eV": {"HSE06": 1.77, "HISS": 1.99, "TASK": 1.51, "r²SCAN": 1.35}, "against Si": {"over the conduction edge": ["HSE06", "HISS", "TASK", "r²SCAN"]}, "in_HSE06": {"both_charges_can_be_the_lowest": false, "mass_weighted_distortion_angstrom_root_u": 5.1, "note": "The two charges differ in their bonds, so the distortion and any relaxation energy include that rebonding, which may have a barrier.", "from the edges of Si, eV": {"over_valence": 1.77, "under_conduction": -0.65}, "from the edges of amorphous Si₂N₂O, eV": {"over_valence": 3.33, "under_conduction": 1.68}, "eV in a cell of twice the area": 1.76}}, {"charges": "+1/−1", "eV": {"HSE06": 1.31, "HISS": 1.62, "TASK": 1.08, "r²SCAN": 1.0}, "against Si": {"over the conduction edge": ["HSE06", "HISS", "TASK", "r²SCAN"]}, "in_HSE06": {"both_charges_can_be_the_lowest": true, "mass_weighted_distortion_angstrom_root_u": 18.6, "note": "The two charges differ in their bonds, so the distortion and any relaxation energy include that rebonding, which may have a barrier.", "from the edges of Si, eV": {"over_valence": 1.31, "under_conduction": -0.18}, "from the edges of amorphous Si₂N₂O, eV": {"over_valence": 2.86, "under_conduction": 2.15}, "eV in a cell of twice the area": 1.28}}, {"charges": "0/−1", "eV": {"HSE06": 0.84, "HISS": 1.25, "TASK": 0.66, "r²SCAN": 0.65}, "against Si": {"in the gap": ["HSE06", "HISS", "TASK", "r²SCAN"]}, "in_HSE06": {"both_charges_can_be_the_lowest": false, "mass_weighted_distortion_angstrom_root_u": 17.1, "note": "The two charges differ in their bonds, so the distortion and any relaxation energy include that rebonding, which may have a barrier.", "from the edges of Si, eV": {"over_valence": 0.84, "under_conduction": 0.29}, "from the edges of amorphous Si₂N₂O, eV": {"over_valence": 2.39, "under_conduction": 2.62}, "at the fixed atoms of charge −1": {"vertical_level_eV": 0.07, "relaxation_energy_eV": 0.77}, "eV in a cell of twice the area": 0.79}}], "U = E(q+1) + E(q−1) − 2E(q), in eV, by q": {"0": {"HSE06": -0.94, "HISS": -0.74, "TASK": -0.84, "r²SCAN": -0.7}}, "charge_states": [{"charge": "+1", "formation_energy_eV": {"HSE06": 1.71, "HISS": 1.82, "r²SCAN": 2.22}, "in_HSE06": {"net_spin_moment_mu_B": 0, "atoms": [{"atom": "Si199", "bonds_angstrom": {"N146": 1.72, "N141": 1.8, "N128": 1.815, "Si213": 2.481}, "bond_angles_degrees": [86.3, 94.3, 98.0, 123.3, 123.4, 128.2], "iao_charge": 1.08, "iao_charge_in_the_clean_stack": 1.48}, {"atom": "Si213", "bonds_angstrom": {"N123": 1.752, "N165": 1.802, "Si113": 2.308, "Si199": 2.481}, "bond_angles_degrees": [98.8, 98.9, 103.6, 111.9, 120.2, 122.7], "iao_charge": 0.79, "iao_charge_in_the_clean_stack": 1.15}, {"atom": "Si188", "bonds_angstrom": {"O221": 1.634, "N121": 1.697, "N122": 1.699, "N169": 1.844}, "bond_angles_degrees": [89.7, 99.2, 109.6, 112.3, 115.6, 124.1], "iao_charge": 1.58, "iao_charge_in_the_clean_stack": 1.58}], "distances_across_the_defect_angstrom": {"Si199–Si213": 2.48, "Si213–Si188": 3.77, "Si199–Si188": 4.02}, "new_bonds_angstrom": {"N169–Si188": 1.84, "Si199–Si213": 2.48}, "largest_move_of_a_host_atom_angstrom": {"within 5 Å": 1.0, "beyond": 0.21}, "included_correction_for_periodic_images_eV": 0.09, "near_atoms_angstrom": {"Si199": [-1.31, 0.82, -0.07], "Si213": [1.04, 0.95, -0.86], "N141": [-1.95, -0.56, 0.9], "N122": [1.07, -0.09, 2.36], "N165": [2.45, 0.89, 0.26], "Si188": [1.19, -1.7, 1.82], "O221": [2.06, -1.84, 0.45], "Si113": [0.9, -0.53, -2.63], "N146": [-1.5, 2.46, 0.39], "N128": [-2.83, 1.03, -1.03], "N123": [1.19, 2.61, -1.41], "Si182": [2.55, 0.72, 1.95], "Si215": [-2.96, -1.74, 0.07], "Si186": [-2.33, -0.4, 2.56], "N121": [-0.04, -2.85, 2.03], "O228": [-1.26, 0.5, 3.3], "Si219": [0.27, 0.65, 3.68], "N169": [2.27, -2.65, 2.97]}}, "change of HSE06's formation energy in a cell of twice the area, eV": 0.04, "higher_forms_without_the_electronic_search": {"r²SCAN": [{"eV_higher": 0.46, "net_spin_moment_mu_B": 0, "new_bonds_angstrom": {"Si108–Si213": 2.43, "Si113–Si199": 2.4, "N169–Si188": 1.86}, "broken_bonds_angstrom": {"Si108–Si113": 3.55}}]}}, {"charge": "0", "formation_energy_eV": {"HSE06": 3.48, "HISS": 3.82, "r²SCAN": 3.57}, "in_HSE06": {"net_spin_moment_mu_B": 1, "atoms": [{"atom": "Si199", "bonds_angstrom": {"N146": 1.721, "N141": 1.809, "N128": 1.819, "Si213": 2.464}, "bond_angles_degrees": [86.3, 93.6, 98.4, 122.9, 123.1, 129.3], "iao_charge": 1.08, "iao_charge_in_the_clean_stack": 1.48}, {"atom": "Si213", "bonds_angstrom": {"N123": 1.766, "N165": 1.803, "Si113": 2.305, "Si199": 2.464}, "bond_angles_degrees": [98.7, 99.1, 103.7, 111.2, 119.0, 124.3], "iao_charge": 0.77, "iao_charge_in_the_clean_stack": 1.15}, {"atom": "Si188", "bonds_angstrom": {"O221": 1.657, "N121": 1.738, "N122": 1.764}, "bond_angles_degrees": [109.1, 110.2, 113.5], "iao_charge": 1.2, "iao_charge_in_the_clean_stack": 1.58}], "distances_across_the_defect_angstrom": {"Si199–Si213": 2.46, "Si213–Si188": 3.13, "Si199–Si188": 3.28}, "new_bonds_angstrom": {"Si199–Si213": 2.46}, "largest_move_of_a_host_atom_angstrom": {"within 5 Å": 0.36, "beyond": 0.23}, "hirshfeld_spins": {"Si188": 0.48}, "hyperfine_couplings_MHz": [{"atom": "Si188", "isotope": "Si-29", "isotropic": -961.9, "principal_values": [-1066.7, -910.0, -909.0]}, {"atom": "O221", "isotope": "O-17", "isotropic": -78.4, "principal_values": [-97.2, -69.5, -68.3]}, {"atom": "Si199", "isotope": "Si-29", "isotropic": -70.2, "principal_values": [-77.4, -67.2, -66.1]}, {"atom": "N122", "isotope": "N-14", "isotropic": 28.8, "principal_values": [25.5, 25.8, 35.2]}], "localised_orbitals": [{"eV": -0.21, "spin": "up", "filling": 1.0, "share_on_the_near_atoms": 0.82, "largest_shares": {"Si188": 0.4, "N122": 0.07, "O221": 0.07, "N141": 0.06}}], "included_correction_for_periodic_images_eV": 0.0, "near_atoms_angstrom": {"Si199": [-1.33, 0.83, -0.08], "Si213": [1.01, 0.94, -0.84], "Si188": [0.69, -1.42, 1.19], "N141": [-1.99, -0.54, 0.9], "N122": [1.04, -0.1, 2.31], "N165": [2.44, 0.86, 0.25], "Si113": [0.88, -0.53, -2.61], "O221": [2.08, -1.9, 0.43], "N146": [-1.52, 2.48, 0.37], "N123": [1.19, 2.6, -1.4], "N128": [-2.86, 1.04, -1.03], "Si182": [2.53, 0.66, 1.96], "N121": [-0.05, -2.79, 1.95], "Si215": [-2.99, -1.73, 0.08], "Si186": [-2.35, -0.39, 2.58], "O228": [-1.28, 0.5, 3.31], "Si219": [0.28, 0.64, 3.64]}}, "change of HSE06's formation energy in a cell of twice the area, eV": 0.02, "higher_forms_without_the_electronic_search": {"r²SCAN": [{"eV_higher": 0.31, "net_spin_moment_mu_B": 1, "new_bonds_angstrom": {"Si104–Si213": 2.4, "Si108–Si213": 2.39, "Si113–N165": 1.76, "Si113–Si188": 2.34, "Si113–O221": 1.66, "N141–Si188": 1.86}, "broken_bonds_angstrom": {"Si104–Si113": 4.09, "Si108–Si113": 3.79, "Si111–Si113": 3.44, "N141–Si199": 2.31, "N165–Si213": 3.17, "Si188–O221": 2.93}}, {"eV_higher": 1.59, "net_spin_moment_mu_B": 1, "new_bonds_angstrom": {"Si111–O221": 1.82, "N141–Si188": 1.95, "Si199–Si213": 2.47}, "broken_bonds_angstrom": {"Si188–O221": 2.89}}]}}, {"charge": "−1", "formation_energy_eV": {"HSE06": 4.32, "HISS": 5.06, "r²SCAN": 4.22}, "in_HSE06": {"net_spin_moment_mu_B": 0, "atoms": [{"atom": "Si199", "bonds_angstrom": {"N146": 1.728, "N123": 1.738}, "bond_angles_degrees": [109.2], "iao_charge": 0.8, "iao_charge_in_the_clean_stack": 1.48}, {"atom": "Si213", "bonds_angstrom": {"O221": 1.642, "N165": 1.74, "Si113": 2.312, "Si188": 2.325}, "bond_angles_degrees": [91.3, 102.9, 104.0, 104.5, 123.3, 123.7], "iao_charge": 0.84, "iao_charge_in_the_clean_stack": 1.15}, {"atom": "Si188", "bonds_angstrom": {"N121": 1.761, "N122": 1.773, "N141": 1.79, "Si213": 2.325}, "bond_angles_degrees": [88.6, 98.2, 110.3, 118.1, 120.6, 122.1], "iao_charge": 1.12, "iao_charge_in_the_clean_stack": 1.58}, {"atom": "N123", "bonds_angstrom": {"Si184": 1.723, "Si199": 1.738, "Si114": 1.801}, "bond_angles_degrees": [88.0, 106.6, 123.7], "iao_charge": -1.08, "iao_charge_in_the_clean_stack": -1.08}, {"atom": "N128", "bonds_angstrom": {"Si189": 1.638, "Si112": 1.652}, "bond_angles_degrees": [149.6], "iao_charge": -1.15, "iao_charge_in_the_clean_stack": -1.09}, {"atom": "N141", "bonds_angstrom": {"Si186": 1.723, "Si215": 1.778, "Si188": 1.79}, "bond_angles_degrees": [105.4, 113.3, 124.2], "iao_charge": -1.09, "iao_charge_in_the_clean_stack": -1.15}, {"atom": "O221", "bonds_angstrom": {"Si207": 1.599, "Si213": 1.642}, "bond_angles_degrees": [136.3], "iao_charge": -0.91, "iao_charge_in_the_clean_stack": -0.9}], "distances_across_the_defect_angstrom": {"Si213–Si188": 2.33, "Si199–Si213": 3.73, "Si199–Si188": 4.5}, "new_bonds_angstrom": {"N123–Si199": 1.74, "N141–Si188": 1.79, "Si188–Si213": 2.33, "Si213–O221": 1.64}, "broken_bonds_angstrom": {"N123–Si213": 3.58, "N128–Si199": 3.13, "N141–Si199": 4.25, "Si188–O221": 2.88}, "largest_move_of_a_host_atom_angstrom": {"within 5 Å": 2.51, "beyond": 0.35}, "included_correction_for_periodic_images_eV": 0.08, "near_atoms_angstrom": {"Si213": [1.44, -0.56, -0.36], "Si188": [-0.06, -1.07, 1.34], "N141": [-1.81, -0.75, 1.14], "N122": [0.87, 0.0, 2.41], "N165": [2.5, 0.62, 0.35], "Si113": [0.88, -0.57, -2.61], "Si199": [-0.65, 2.26, -1.63], "O221": [2.24, -1.97, -0.13], "N146": [-1.43, 2.7, -0.15], "Si182": [2.43, 0.62, 2.06], "N123": [1.0, 2.78, -1.58], "N121": [-0.17, -2.68, 2.04], "Si215": [-2.9, -1.74, 0.15], "Si186": [-2.4, -0.46, 2.74], "N128": [-3.45, 1.01, -0.99], "Si112": [-3.12, -0.06, -2.2], "Si219": [0.19, 0.66, 3.81], "O228": [-1.36, 0.33, 3.65], "Si184": [1.71, 3.59, -0.23], "Si189": [-3.2, 2.47, -0.28], "Si207": [3.76, -2.47, -0.25], "Si114": [1.08, 4.34, -2.48]}}, "change of HSE06's formation energy in a cell of twice the area, eV": -0.02, "higher_forms_without_the_electronic_search": {"HSE06": [{"eV_higher": 0.06, "net_spin_moment_mu_B": 0, "new_bonds_angstrom": {"Si104–Si199": 2.6, "N123–Si199": 1.73, "N141–Si188": 1.77, "Si207–Si213": 2.33, "Si213–O221": 1.63}, "broken_bonds_angstrom": {"N123–Si213": 3.78, "N128–Si199": 3.13, "N141–Si199": 4.32, "Si207–O221": 3.32}}], "r²SCAN": [{"eV_higher": 0.08, "net_spin_moment_mu_B": 0, "new_bonds_angstrom": {"Si104–Si199": 2.57, "N123–Si199": 1.73, "N141–Si188": 1.77, "N152–Si209": 2.21, "Si207–Si213": 2.33, "Si213–O221": 1.63}, "broken_bonds_angstrom": {"N123–Si213": 3.77, "N128–Si199": 3.18, "N141–Si199": 4.34, "Si207–O221": 3.32}}, {"eV_higher": 0.29, "net_spin_moment_mu_B": 0, "new_bonds_angstrom": {"Si188–Si213": 2.61, "Si199–Si213": 2.38}}, {"eV_higher": 1.42, "net_spin_moment_mu_B": 0, "new_bonds_angstrom": {"Si111–O221": 1.76, "N141–Si188": 2.19, "Si199–Si213": 2.42}, "broken_bonds_angstrom": {"Si188–O221": 2.82}}]}}], "charges_tried_and_not_held": {"r²SCAN": {"+3": "a hole lay in the stack's own filled states, wholly or in part"}}, "agreement_of_the_functionals": {"formation_energies_of_one_sign": "3 of 3"}, "run_times": ["r²SCAN relaxation in our DFT code, 26 runs (243 to 244 atoms): 43 to 280 s each on 16 vCPUs (AMD EPYC, Intel Xeon).", "search of the defect's forms with the learned potential PET-MAD, 2 runs (243 atoms): 415 to 463 s each on 16 vCPUs (AMD EPYC, Intel Xeon).", "r²SCAN single point with a search for lower states in our DFT code, 4 runs (243 to 244 atoms): 87 to 210 s each on 16 vCPUs (AMD EPYC, Intel Xeon).", "r²SCAN rough single points on the proposed forms in our DFT code, 5 runs (243 atoms): 29 to 157 s each on 16 vCPUs (AMD EPYC, Intel Xeon, Intel Xeon 6975P-C).", "relaxations with a learned potential, and not DFT, 6 runs (243 atoms): 6 to 13 s each on one shared H100.", "HSE06 relaxation in our DFT code, 5 runs (243 to 244 atoms): 251 to 640 s each on 16 vCPUs (AMD EPYC, AMD EPYC 9755).", "HSE06 single point with a search for lower states in our DFT code, 6 runs (243 to 244 atoms): 364 to 1,392 s each on 32 vCPUs (AMD EPYC, Intel Xeon).", "HISS single point with a search for lower states in our DFT code, 4 runs (243 to 244 atoms): 365 to 1,077 s each on 32 vCPUs (AMD EPYC, Intel Xeon).", "TASK single point with a search for lower states in our DFT code, 4 runs (243 to 244 atoms): 93 to 614 s each on 16 vCPUs (AMD EPYC, Intel Xeon).", "HSE06 relaxation in our DFT code (488 atoms): 35 s on one H200.", "HSE06 relaxation in our DFT code, 2 runs (487 atoms): 747 to 1,134 s each on 32 vCPUs (AMD EPYC, Intel Xeon).", "HSE06 relaxation in our DFT code (487 atoms): 59 s on one H100."]}